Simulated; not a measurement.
{"series": "The Ru adatom on Ru2Si (space group Pnma)", "what_changes": "the face", "about": "These values are gathered from the members' own records, and the series may have further members that aren't given here. A pair of members is compared in the methods that have both. The methods disagree on it if two put it in opposite orders, each by more than any stated margin, and it's otherwise too close to tell if one is within that margin. Signs are counted likewise. A percentage is null where the mean size is within the margin. Agreement between methods doesn't show that they're right.", "quantities": [{"quantity": "its migration barrier in the easiest direction, in eV", "methods_and_checks": ["Plane-wave DFT, on the structures of each member's meta-GGA, which began from a learned potential's search. PBEsol and RPBE are single points. A migration barrier is the highest saddle of the lowest route found on which the defect advances without end, over the lowest form that has the same atoms, which needn't lie on that route. The faces are bare and relaxed, and are ideal cuts unless a note says otherwise. A plane's energy here is the mean of an ideal cut's two sides, so a single face of another plane can be lower. This method missed its lab check. The main method differed from 11 measured barriers of a metal's own adatom, on faces of Al, Cu, Ir, Rh and W, by 22% on average (9 too high), and gave no value for 1 more. Our limit for passing is 20%. Vacancies, formation energies and compounds' faces are unchecked."], "members": [{"member": "(010)", "note": "Its cell has 120 sites. In r²SCAN the Ru adatom on (010) rests at 0 K as Ru on Si's site and Si adatom, which is 0.08 eV lower, and its barrier counts from there. Some of its structures, but not all, have moments on the slab's held underside, and their magnetism lowers them by up to 0.14 eV in r²SCAN. So that much of its energies' differences may not be the defect's own. The search found other magnetic states, lower by up to 0.14 eV in r²SCAN. Their energies are used, but their structures weren't relaxed again. r²SCAN tends to overstate metals' magnetism. In r²SCAN the Si adatom on (010) forms for under 0.15 eV, so in equilibrium this face wouldn't stay as it was cut.", "r²SCAN": 0.61, "PBEsol": 0.76, "RPBE": 0.56}, {"member": "(100)"}]}, {"quantity": "its activation energy in the easiest direction, with its effective formation from the bulk at the exact composition, in eV", "methods_and_checks": ["Plane-wave DFT, on the structures of each member's meta-GGA, which began from a learned potential's search. PBEsol and RPBE are single points. A migration barrier is the highest saddle of the lowest route found on which the defect advances without end, over the lowest form that has the same atoms, which needn't lie on that route. The faces are bare and relaxed, and are ideal cuts unless a note says otherwise. A plane's energy here is the mean of an ideal cut's two sides, so a single face of another plane can be lower. This method missed its lab check. The main method differed from 11 measured barriers of a metal's own adatom, on faces of Al, Cu, Ir, Rh and W, by 22% on average (9 too high), and gave no value for 1 more. Our limit for passing is 20%. Vacancies, formation energies and compounds' faces are unchecked."], "members": [{"member": "(010)", "note": "Its cell has 120 sites. In r²SCAN the Ru adatom on (010) rests at 0 K as Ru on Si's site and Si adatom, which is 0.08 eV lower, and its barrier counts from there. Some of its structures, but not all, have moments on the slab's held underside, and their magnetism lowers them by up to 0.14 eV in r²SCAN. So that much of its energies' differences may not be the defect's own. The search found other magnetic states, lower by up to 0.14 eV in r²SCAN. Their energies are used, but their structures weren't relaxed again. r²SCAN tends to overstate metals' magnetism. In r²SCAN the Si adatom on (010) forms for under 0.15 eV, so in equilibrium this face wouldn't stay as it was cut.", "r²SCAN": 1.95, "PBEsol": 2.06, "RPBE": 1.78}, {"member": "(100)"}]}]}